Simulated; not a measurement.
{"film": "amorphous In–Ga–Zn oxide (In:Ga:Zn = 1:1:2)", "defect": "one H in an oxygen vacancy", "method": "Plane-wave PAW DFT in VASP 6.6.1, with the potentials In_d, Ga_d_GW, Zn, O and H, at 450 eV, in a periodic amorphous cell of about 72 metal atoms, made self-consistent at the one k-point (¼, ¼, ¼). Each run begins with a rough one in PBEsol, which in a charged cell gives a BRMIX warning, as it starts from neutral atoms. Every run is a single point at a structure that r²SCAN relaxed in our DFT code, in a cell that a learned potential had quenched. A defect's structure is a minimum from a search about one site. It needn't be the lowest there, nor its charge the stable one. The cell has one defect for about 100 O, and a uniform background cancels any charge. Its O are matched to the perfect film's by the least movement, which also names any vacant site, and a distance from the defect is from the nearest of that site and its H. r²SCAN and LAK are meta-GGAs, and HSE06 is a screened hybrid. A quadrupole coupling, as NMR sees it, is C_Q = eQV_zz/h, where V_zz is the largest principal value in size of the electric field gradient at the nucleus, with the atoms at rest and no spin. η is that tensor's asymmetry, from 0 to 1, and near 1 the sign of C_Q means little. Q is 2.85783 for ²H, −25.58 for ¹⁷O, 772 for ¹¹⁵In, 107 for ⁷¹Ga and 122 for ⁶⁷Zn, in mb (Pyykkö, Mol. Phys. 116, 1328, 2018), the last good to 8%. The cores are frozen, so their polarisation is left out. The atoms described are any H, any hydroxyl's O, the nearest metal to any H on metal and, where electrons are trapped, the nearby metal or pair of metals whose spheres gain most s electrons in r²SCAN. Beside an H, those must also match the metals that hold the electrons in our DFT code. If that leaves no O or no metal, the most changed one is added, which is that within 4 Å whose 1s level the defect moves most, up or down. In, Ga and Zn count as bonded to O within 2.65, 2.35 and 2.5 Å, and to H within 2.45, 2.2 and 2.25, and H to O within 1.3.", "film's_making": "The film is modelled by 8 cubic, periodic and stoichiometric cells of 162 atoms, with no surface and no hydrogen of their own. A learned potential cooled each from a melt, at 30 K/ps from 1,900 to 700 K, at no pressure. Most compositions were cooled more slowly, but those like this one then tend to crystallise. r²SCAN relaxed the cells to zero pressure, though a cube keeps a shear stress of about 1 GPa, and aged them: it put a vacancy (neutral, and +2) or a proton at each O, or a hydride beside each metal atom, relaxed, undid that and relaxed again, and kept any form that was over 0.04 eV lower with no O–O or metal–metal bond. A wider search can still find lower ones. A sputtered or ALD film isn't made so, and its structure may differ.", "known_errors": "Against PySCF's r²SCAN with all electrons in 11 small molecules, the gradients at In, Ga and Zn were on average 10 to 12% too small with the usual potentials, and 2 to 4% with semicore ones, which free the next s and p shells. With either they were about 4% too small at O, and 3% too large at H. In four cells of amorphous InGaZnO₄, semicore potentials raised In's by 10%, Ga's by 9% and Zn's by 4%. No value here is corrected for that. In five defects' cells with the usual potentials, a cutoff of 600 eV or four k-points moved an element's in r²SCAN by under 1% on average. No larger cell was tried, and no second code has repeated a film.", "lab_check": "Against seven measured couplings of Zn, Ga and O in crystalline oxides and hydroxides, r²SCAN's median miss was 20%, which misses our bar of 15%, LAK's 20% and HSE06's 18%. r²SCAN's were 20 to 26% too small at three Ga, 43% at the one Zn, and up to 17% too large at three O. With semicore potentials, which we tried afterwards, its median miss was 18%. We found none at In or H, or in a film.", "series": "Quadrupole couplings: single H atoms in oxygen vacancies in amorphous In–Ga–Zn oxide (In:Ga:Zn = 1:1:2)", "cell": {"name": "cell 4, site 136, from a later search", "atoms_with_no_defect": "In18 Ga18 Zn36 O90", "side_Å": 12.73, "film's_density_g/cm³": 5.67}, "charge": "−1", "hydrogen_is": "H on metal", "metals_about_the_vacant_site_in_the_perfect_film": "InGaZn2", "atoms_within_4_Å_of_the_defect_or_described_below,_by_their_numbers_in_this_cell,_xyz_in_Å": "the vacant site: 0.14 0.50 -1.20; H 161: 0.00 0.00 0.00; Zn 59: -0.96 -1.17 -0.43; In 9: -0.26 1.68 -2.38; Ga 35: 0.98 0.58 1.29; Zn 46: 1.36 -0.26 -2.83; O 118: 1.54 -1.25 1.59; O 106: -0.20 1.99 1.61; O 101: 2.60 1.15 0.61; O 137: -2.71 -0.47 -1.06; O 144: 2.38 -1.43 -1.46; Zn 48: 1.79 -2.42 0.09; O 160: -0.55 3.47 -1.12; O 157: -1.91 -2.39 0.85; O 100: -0.95 -2.62 -1.77; O 113: 2.94 0.94 -2.95; O 75: -2.38 2.12 -2.82; Ga 28: -3.30 1.20 -1.43; O 143: 1.28 0.55 3.33; O 105: 0.71 2.91 -3.83; In 2: 3.77 0.19 -0.99; O 80: 1.05 -1.60 -4.19; Ga 24: 2.47 2.72 -3.23; O 151: 2.58 3.59 -1.62; O 152: -3.34 0.21 2.16", "about_this_form": ["Its H is bonded as at charge +1, and metals nearby trap the two further electrons. Except in Ga-rich films with no In, such forms nearly always lie over their site's form at +1 in HSE06, even with the Fermi level at the conduction edge."], "nuclei": [{"nucleus": "²H of atom 161", "is": "an H on metal", "neighbours_(and_how_many_O_each_metal_has)": "Zn at 1.58 Å (3 O), Ga at 1.72 Å (4 O); nearest O at 2.54 and 2.57 Å", "C_Q_MHz": {"r²SCAN": 0.098, "LAK": 0.101, "HSE06": 0.101}, "η": {"r²SCAN": 0.15, "LAK": 0.15, "HSE06": 0.15}}, {"nucleus": "¹⁷O of atom 118", "is": "the most changed O within 4 Å", "neighbours_(and_how_many_O_each_metal_has)": "Zn at 1.92 Å (3 O), Ga at 1.93 Å (4 O), Zn at 2.11 Å (5 O), In at 2.17 Å (6 O)", "from_the_defect_Å": 2.55, "in_the_perfect_film": "Ga at 1.91 Å (4 O), Zn at 2.04 Å (3 O), Zn at 2.05 Å (5 O), In at 2.15 Å (4 O)", "moved_from_there_Å": 1.14, "in_the_perfect_film_in_r²SCAN": {"C_Q_MHz": 2.45, "η": 0.76}, "C_Q_MHz": {"r²SCAN": -1.88, "LAK": -1.79, "HSE06": -1.9}, "η": {"r²SCAN": 0.85, "LAK": 0.77, "HSE06": 0.94}}, {"nucleus": "⁶⁷Zn of atom 59", "is": "the nearest metal to an H on metal", "neighbours": "O at 1.97, 1.99 and 2.00 Å; H at 1.58 Å; nearest metal Zn at 2.91 Å", "from_the_defect_Å": 1.58, "in_the_perfect_film": "O at 2.00, 2.01, 2.05, 2.05 and 2.25 Å; nearest metal Ga at 2.87 Å", "moved_from_there_Å": 0.13, "in_the_perfect_film_in_r²SCAN": {"C_Q_MHz": -9.7, "η": 0.74}, "C_Q_MHz": {"r²SCAN": -18.6, "LAK": -19.0, "HSE06": -19.6}, "η": {"r²SCAN": 0.24, "LAK": 0.23, "HSE06": 0.23}}, {"nucleus": "¹¹⁵In of atom 9", "is": "a metal with a share of the trapped electrons", "neighbours": "O at 2.14, 2.20 and 2.21 Å; nearest metal Zn at 2.57 Å", "from_the_defect_Å": 1.72, "in_the_perfect_film": "O at 2.03, 2.03, 2.04 and 2.09 Å; nearest metal Zn at 3.16 Å", "moved_from_there_Å": 0.59, "s_electrons_gained_in_r²SCAN": 0.22, "in_the_perfect_film_in_r²SCAN": {"C_Q_MHz": 123, "η": 0.45}, "C_Q_MHz": {"r²SCAN": -392, "LAK": -402, "HSE06": -415}, "η": {"r²SCAN": 0.6, "LAK": 0.56, "HSE06": 0.58}}], "other_atoms_within_4_Å": {"columns": "the atom (and its neighbours), its distance from the defect in Å, C_Q in MHz in the perfect film in r²SCAN, the same here in r²SCAN, LAK and HSE06, and η here in r²SCAN", "rows": ["Ga 35 (4 O and 1 H, was 4 O) 1.72 19.0 -16.3 -16.3 -17.1 0.88", "Zn 46 (3 O, was 4 O) 2.18 -26.8 16.7 17.2 17.4 0.96", "O 106 (In2Ga) 2.57 -4.29 -5.18 -4.86 -5.40 0.54", "O 101 (InGaZn2) 2.91 3.35 4.28 4.01 4.43 0.39", "O 137 (In2GaZn) 2.95 -3.66 -4.05 -3.84 -4.21 0.24", "O 144 (In2Zn2) 2.97 1.84 1.94 1.91 2.00 0.22", "Zn 48 (3 O) 3.01 47.6 53.9 54.9 54.4 0.29", "O 160 (In2Zn2) 3.05 -2.49 1.67 1.58 -1.75 0.89", "O 157 (InZn3) 3.17 3.26 3.24 2.95 3.43 0.41", "O 100 (InZn3) 3.30 -3.26 -3.48 -3.35 -3.68 0.85", "O 113 (InGaZn) 3.33 3.71 -3.28 -3.08 -3.47 0.73", "O 75 (InGa2Zn, was InGa2) 3.40 5.55 2.97 2.79 3.13 0.60", "Ga 28 (4 O) 3.51 26.9 24.9 25.0 25.8 0.50", "O 143 (In3Ga, was In3Zn) 3.61 -3.41 2.73 2.53 2.90 0.37", "O 105 (InGaZn) 3.62 4.23 3.72 3.44 3.92 0.58", "In 2 (6 O) 3.65 197 178 177 187 0.65", "O 80 (GaZn2) 3.77 5.24 3.68 3.41 3.85 0.84", "Ga 24 (4 O) 3.81 13.5 8.7 8.8 9.0 0.67", "O 151 (GaZn2) 3.96 4.98 5.13 4.77 5.34 0.28", "O 152 (InGaZn) 3.98 5.68 5.75 5.33 5.97 0.28"]}, "run_times": ["r²SCAN ground state, with core levels and field gradients, in VASP, 2 runs (162 atoms): 636 to 757 s each on 16 vCPUs (Intel Xeon).", "LAK ground state, with core levels and field gradients, in VASP (162 atoms): 627 s on 16 vCPUs (Intel Xeon).", "HSE06 ground state, with core levels and field gradients, in VASP (162 atoms): 2,501 s on 16 vCPUs (Intel Xeon)."]}